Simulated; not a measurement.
{"formula": "BaBiPuO6", "space_group": "P-31c", "property": "electric field gradients and quadrupole couplings", "method": {"name": "r²SCAN+U (U = 1 eV on Pu)", "program": "dft", "known_error": "In our tests on 74 crystals, none a known magnet or with a U, 83 quadrupole couplings lay typically 10% from the measured ones, but small ones can be far off, and in four salts with nearly degenerate d orbitals Fe's Mössbauer splittings were mostly 1.6 to 3 times too large."}, "notes": ["The gradients are for atoms at rest. Vzz is the tensor's principal value of largest size. A coupling is the size of eQVzz/h, for the isotope's tabulated quadrupole moment Q (Stone, IAEA, INDC(NDS)-0833, 2021, and for Bi arXiv:2503.19488). The gradients are calculated with harder PAW data than usual, which can change the gradients at elements other than Bi by about a tenth.", "Spin–orbit coupling is left out, which can move the gradients at and beside Bi and Pu. In our tests it moved some heavy elements' by next to nothing, and Bi's in Bi₂Se₃ by over half.", "The gradients are those of the magnetic state, whose order, uneven filling of the orbitals or slight distortion can give a site a gradient or an asymmetry that the structure's symmetry forbids. Where it makes a site's atoms differ, the largest is given. An NQR line leaves out the hyperfine field of that order, which would split it.", "The remaining notes are on the crystal's structure and ground state.", "With spin–orbit coupling a gap in r²SCAN+U is usually too narrow, so it needn't be nearer the real one than the gap without.", "r²SCAN+U can choose the wrong magnetic order, or give one to a crystal that really has none."], "caution": "The crystal's structure or ground state is in some doubt; see the notes after the results.", "structure": {"cell": {"a": 5.9, "c": 10.84}, "sites": [["Ba", "2b", 0, 0, 0], ["Bi", "2c", "1/3", "2/3", 0.25], ["Pu", "2d", "2/3", "1/3", 0.25], ["O", "12i", 0.0413, 0.3916, 0.6473]], "relaxed_in": "r²SCAN+U (U = 1 eV on Pu)", "starting_structure": "a calculated one from the Alexandria database"}, "values": {"sites": {"Ba": {"Vzz_1e21_V_per_m2": -0.84, "asymmetry": 0.0, "isotope": "137Ba", "quadrupole_coupling_size_MHz": 4.77, "highest_NQR_line_MHz": 2.39}, "Bi": {"Vzz_1e21_V_per_m2": 0.75, "asymmetry": 0.01, "Vzz_axis": "along c", "isotope": "209Bi", "quadrupole_coupling_size_MHz": 7.68, "highest_NQR_line_MHz": 1.28}, "Pu": {"Vzz_1e21_V_per_m2": null}, "O": {"Vzz_1e21_V_per_m2": 4.59, "asymmetry": 0.66, "isotope": "17O", "quadrupole_coupling_size_MHz": 2.84, "highest_NQR_line_MHz": 0.796}}}, "ground_state": {"method": "r²SCAN+U", "program": "dft", "energy_above_hull_meV_per_atom": 116, "magnetic_order": "antiferromagnetic"}, "notes_on_the_results": {"notes": ["In 10²¹ V/m², Vzz comes out as +13.1 (asymmetry 0.00) at Pu. That isn't given as a value, since the f shell may be partly filled, and this calculation can't be relied on for which of its orbitals are filled.", "By Löwdin's projections, Bi's p orbital along the axis of Vzz holds 0.51 electrons, and the two across it 0.49 each on average. These counts move charge from anions to cations, so they compare only between sites with like neighbours, and to about 0.03 electron. In our tests an imbalance of under 0.2 electron followed the gradient poorly.", "The remaining notes are on the crystal's structure and ground state.", "The ground state's moments on plutonium are the spins alone, without the orbital moments that spin–orbit coupling brings. The real moments on plutonium, and their order, may be quite different, or they may vanish.", "The electrons with a U may settle in several states, and this is the lowest that a search found in this cell.", "The ground state's band edges weren't searched for again with spin–orbit coupling, so its gap with that may be too wide."]}, "run_times": {"this_property": ["r²SCAN+U single point with electric field gradients (36 atoms, 96 k-points, spin-polarised, 800 eV cutoff): 5.9 min on 32 vCPUs (AMD EPYC).", "r²SCAN+U single point (36 atoms, 96 k-points, spin-polarised): 1.8 min on 16 vCPUs (AMD EPYC).", "Together these used 3.6 vCPU-hours."]}}